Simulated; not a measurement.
{"formula": "AgAlCl5", "space_group": "C2/c", "property": "lattice thermal conductivity", "of": {"temperature_K": 600}, "method": {"name": "the phonons' Boltzmann equation with three-phonon, four-phonon and isotope scattering but none by spins, and wave-like tunnelling between branches, on forces from r²SCAN+rVV10", "program": "The DFT code, phono3py 4.13 and FourPhonon 1.3, with our own scripts for the force constants", "known_error": "In our tests near 300 K, some in PBEsol, crystals that were too anharmonic for this method or had imaginary modes came out at 0.3 to 4 times the measured value."}, "notes": ["The crystal is taken as perfectly ordered, and any mixing of its elements on one kind of site, as in a solid solution, would usually lower the conductivity, and greatly if their masses differ widely.", "The forces are those of the antiferromagnetic state that was calculated, at 0 K. Heat that the spins carry is left out, and so is their scattering of phonons. That scattering would lower the lattice's part, above all where the spins are disordered. In our test at 300 K, MnF₂, MnO and MnTe, and NiO and Fe₂O₃ with a U, came out at 0.7 to 1.4 times their measured conductivities, but Cr₂O₃ at 3.4 times.", "An element's sites are numbered in the order in which the structure lists them.", "Wavevectors q are in the reciprocal axes of the conventional cell.", "The remaining notes are on the crystal's structure and ground state.", "r²SCAN+rVV10 can choose the wrong magnetic order, or give one to a crystal that really has none."], "caution": "Some of these results are doubtful; see the notes after them.", "values": {"conductivity_W_per_m_K": null}, "structure": {"cell": {"a": 9.049, "b": 10.161, "c": 8.642, "beta": 111.03}, "sites": [["Ag", "4a", 0, 0, 0], ["Al", "4e", 0, 0.3262, 0.25], ["Cl", "4e", 0, 0.8937, 0.25], ["Cl", "8f", 0.1398, 0.2031, 0.1477], ["Cl", "8f", 0.1647, 0.4366, 0.4441]], "relaxed_in": "r²SCAN+rVV10", "starting_structure": "a calculated one from the Alexandria database"}, "ground_state": {"method": "r²SCAN+rVV10", "program": "dft", "energy_above_hull_meV_per_atom": 32, "magnetic_order": "antiferromagnetic"}, "notes_on_the_results": {"notes": ["The conductivity isn't settled, since in displacements as large as thermal motion's at 600 K the cubic forces are 31.3% of the harmonic ones, and we trust force constants of the lattice at rest only up to 30%. The fitted force constants give no imaginary phonon.", "Its phonons' widths are on average 19.9% of their frequencies, counting none as over 100%, where we trust this perturbation theory only up to 8%. Without four-phonon scattering, whose calculated rates are unsure once they are so high, the mean width would be 9.5%. The solution itself came to 0.41 W/(m K), as a mean over directions. That and the figures below may be far off, and count as no values. In our tests, crystals that were too anharmonic mostly came out at 0.4 to 0.9 times their measured conductivities, but CuI at 4 times. The force constants were fitted to the forces in 50 randomly displaced supercells, with Born charges found by perturbation theory with PBEsol+U, on the crystal as relaxed in that, with a U of 5 eV on Ag.", "By direction, the solution came to 0.30 W/(m K) along a, 0.36 along b and 0.55 along c, and its principal values are 0.29, 0.36 and 0.56. The lowest lies 9° from a.", "The heat capacity is 1.52 MJ/(m³ K). In displacements as large as classical thermal motion's, the cubic forces are 31% of the harmonic ones. The strongest bonds set that figure, which says little of a loosely held atom. Over all the modes, most of which carry little heat, the phonons' widths are on average 19.9% of their frequencies, and would be 9.5% without four-phonon scattering. Four-phonon collisions make 48% of the scattering of those that carry the heat.", "Half of the heat is carried by phonons below 38 cm⁻¹, and nine tenths below 255, in a spectrum that reaches 541 and whose widest gap runs from 349 to 433. Half is carried by free paths of over 0.71 nm, in modes that hold 3.8% of the heat capacity. Half is carried by phonons that are faster than 1.4 km/s, and half by those that live longer than 0.51 ps. These medians follow whichever modes still carry the heat, so more scattering can raise them.", "By frequency, in steps of 50 cm⁻¹ from zero, the shares of the heat are 57, 18, 5, 4, 4 and 8%, with 3% above 300. By branch, counted from the lowest at each wavevector, the first 6 carry 21, 17, 15, 3, 1 and 2%, and the other 36 together 41%.", "These are the 8 modes with the largest shares of the heat on this mesh of 490 wavevectors, each with its number of equivalent wavevectors, its frequency, speed and lifetime, and their joint share: branch 3 at q = (0, 0, 1/7), ×2, 22 cm⁻¹, 3.6 km/s, 2.7 ps, 2.0%; branch 3 at q = (1/7, 0, 0), ×2, 16 cm⁻¹, 2.8 km/s, 4.3 ps, 2.0%; branch 3 at q = (0, 1/5, 0), ×2, 16 cm⁻¹, 2.4 km/s, 3.7 ps, 1.6%; branch 2 at q = (1/7, 0, 0), ×2, 9 cm⁻¹, 1.6 km/s, 9.4 ps, 1.4%; branch 1 at q = (1/7, 1/5, 0), ×4, 9 cm⁻¹, 1.3 km/s, 7.2 ps, 1.4%; branch 1 at q = (1/7, 1/5, −1/7), ×4, 10 cm⁻¹, 1.4 km/s, 5.8 ps, 1.3%; branch 3 at q = (0, 1/5, 1/7), ×4, 23 cm⁻¹, 2.8 km/s, 1.4 ps, 1.3%; branch 1 at q = (0, 1/5, 0), ×2, 6 cm⁻¹, 1.9 km/s, 4.6 ps, 1.2%. The modes nearest Γ also stand for the longer waves that the mesh misses, so their shares, and those of the lowest frequencies, depend on the mesh. The four-phonon rates are sampled at random, so the lifetime and share of a mode that is scattered mostly that way can be far off.", "It would be 43% higher without four-phonon scattering, the same with one isotope of each element, and 1% lower by relaxation times, which treat every collision as resisting the flow. Tunnelling between modes gives 67% of it, or 0.27 W/(m K), which is left out of the shares of the heat above. Our own correction for the longest sound waves, which phono3py's mesh samples poorly, gives 3% of the conductivity. In grains of 100 nm, whose walls scatter every phonon, it is 0.40 W/(m K), or 98% as much. That includes 0.27 W/(m K) of tunnelling, which was calculated again with the walls' scattering added to the modes' widths. Of the heat in those grains, tunnelling aside, half is carried below 39 cm⁻¹ and nine tenths below 255, and the lowest three branches carry 52%. With tunnelling, the conductivity within such a grain is 0.30 W/(m K) along a, 0.36 along b and 0.54 along c. Tunnelling isn't calculated again for the mean values without four-phonon scattering and with one isotope of each element, but is held at 0.27 W/(m K).", "By the fitted force constants, the lowest optical mode at Γ is 28 cm⁻¹, with 96% of its kinetic energy on Cl (70% on Cl3 and 26% on Cl2); and the lowest mode of the waves that double the cell, at q = (1/2, 1/2, 0), is 18 cm⁻¹, with 63% of its kinetic energy on Cl (30% on Cl3 and 24% on Cl2) and 29% on Ag. Under 40 cm⁻¹ the fit can be off by tens of cm⁻¹, and can hide a weak instability. A mode can be low because its atoms are heavy, so these shares needn't show which atom is held most loosely.", "At 600 K its phonons are strongly damped. Heat then also shifts their frequencies, which is left out, and can change the value by a third or more.", "A separate calculation of its harmonic spectrum, by frozen waves, found no imaginary mode at its own wavevectors.", "The remaining notes are on the crystal's structure and ground state.", "In r²SCAN+rVV10, a gap as narrow as this crystal's is often half the real one, or less."]}, "run_times": {"this_property": ["Drawing of randomly displaced supercells: 3 s on 4 vCPUs (AMD EPYC).", "r²SCAN+rVV10 single point, 54 runs (spin-polarised): from 42 s (84 atoms, 12 k-points) to 8.6 min (140 atoms, 12 k-points) on 16 vCPUs, summing to 3.0 h.", "PBEsol+U single point (28 atoms, 16 k-points, spin-polarised): 23 s on 4 vCPUs (Intel Xeon).", "PBEsol+U single point (28 atoms, 64 k-points, spin-polarised): 32 s on 16 vCPUs (Intel Xeon).", "PBEsol+U relaxation, 2 runs (28 atoms, spin-polarised): 11 s (48 k-points, 2 steps) and 92 s (36 k-points, 10 steps) on 16 vCPUs.", "PBEsol+U single point with band energies, 2 runs (28 atoms, 48 k-points, spin-polarised): 16 s (bands at 5 k-points) and 62 s (bands at 70 k-points) on 16 vCPUs (Intel Xeon).", "PBEsol+U DFPT permittivity and Born charges with their ground state (28 atoms, 48 k-points, 840-point k-mesh for the field's response in a reduced basis, spin-polarised): 29 min on 32 vCPUs (Intel Xeon).", "phono3py and FourPhonon, phonon Boltzmann transport with three-phonon scattering and randomly sampled four-phonon processes, after a fit of force constants to given forces (14 atoms, 490 three-phonon q-points): 5.5 min on 16 vCPUs (AMD EPYC).", "Together these used 65 vCPU-hours."]}}